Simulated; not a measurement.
{"formula": "Nd3S2Cl5", "space_group": "P2_1/c", "property": "refractive index and optical absorption", "method": {"name": "r²SCAN+rVV10 by independent particles, moved to HSE06's gap, without excitons, local fields, phonons or spin–orbit coupling", "program": "our DFT code", "known_error": "We have no test with 4f electrons held in the core, and in our tests on 54 other crystals with direct gaps over 1.2 eV, it missed the refractive index measured below the gap by 3% on average."}, "notes": ["The 4f electrons of Nd are held in the core, so every transition from or to them is missing, and the real crystal can absorb light below these onsets.", "Coordinates of k are in the reciprocal axes of the conventional cell.", "The remaining notes are on the crystal's structure and ground state.", "Nd is calculated as trivalent, with its 4f electrons held in the core, so their moment and levels are left out. Its PAW file is pslibrary's, regenerated with an added f projector that was set by agreement with VASP.", "The gap in r²SCAN+rVV10 is usually too narrow, but the 4f levels that are left out, above all Pr's and Tb's, can really lie inside a wide gap, and make the real one narrower still."], "values": {"refractive_index_at_long_wavelengths": 2.11, "electronic_permittivity": 4.46, "refractive_index_at_589_nm": 2.18, "refractive_index_at_589_nm_by_polarisation": {"along b": 2.14, "perpendicular to the bc plane": 2.18, "along c": 2.22}, "birefringence_at_long_wavelengths": 0.072, "birefringence_at_589_nm": 0.085, "abbe_number": 23, "onset_of_direct_absorption_at_1_per_μm_eV": 4.19, "onset_above_band_gap_eV": 0.0, "onset_of_direct_absorption_at_10_per_μm_eV": 4.5, "direct_absorption_at_589_nm_per_μm": 0, "efficiency_of_an_ideal_solar_cell_0.5_μm_thick_by_direct_absorption_percent": 0.0}, "structure": {"cell": {"a": 21.81, "b": 6.549, "c": 7.064, "beta": 97.77}, "sites": [["Nd", "4e", 0.0957, 0.0448, 0.2077], ["Nd", "4e", 0.2492, 0.0437, 0.8611], ["Nd", "4e", 0.4006, 0.044, 0.3376], ["S", "4e", 0.1679, 0.1857, 0.5367], ["S", "4e", 0.3264, 0.1858, 0.6001], ["Cl", "4e", 0.0109, 0.2318, 0.9001], ["Cl", "4e", 0.1264, 0.6679, 0.3839], ["Cl", "4e", 0.2552, 0.6357, 0.7297], ["Cl", "4e", 0.3816, 0.6498, 0.4783], ["Cl", "4e", 0.4819, 0.1773, 0.6626]], "relaxed_in": "r²SCAN+rVV10", "starting_structure": "a calculated one from the Materials Project"}, "ground_state": {"method": "r²SCAN+rVV10", "program": "our DFT code", "energy_above_hull_meV_per_atom": 0, "magnetic_order_without_4f_moments": "none"}, "notes_on_the_results": {"notes": ["Every transition is moved up by 0.65 eV, which makes the least direct gap 4.19 eV, as in HSE06. That is also its band gap.", "The transition across r²SCAN+rVV10's least direct gap, at a point near k = (0, 0.43, 0), is weak: its Kane energy 2|p|²/m is 0.47 eV, as a mean over polarisations. That is summed over the 2 transitions within about 0.03 eV of the lowest. The first transition at that point whose mean Kane energy is 1 eV or more lies 0.20 eV higher.", "Some polarisation reaches 1 per μm at 4.19 eV, and at 4.48 eV all of them do, a spread of 0.29 eV. The first polarisation lies at 35° from a and the last along b, 90° apart.", "Up to 11 eV, the mean ε₂, smoothed by 0.1 eV, has a peak of 7.2 at 7.3 eV.", "The onsets share the error of HSE06's gap. In our tests on crystals other than halides to which it gave 4 to 6 eV, HSE06 missed 14 measured band gaps by 0.4 eV on average, nearly always too narrow, and 28 edges of absorption by as much, either way."]}, "run_times": {"this_property": ["Our DFT code, HSE06 single point with band energies (40 atoms, 9 k-points, bands at 9 k-points): 9.5 min on 32 vCPUs (AMD EPYC).", "Our DFT code, r²SCAN+rVV10 single point with independent-particle optics (40 atoms, 18 k-points, 401 bands, k·p interpolation between the k-points): 94 s on 16 vCPUs (AMD EPYC).", "Our DFT code, r²SCAN+rVV10 single point with independent-particle optics (40 atoms, 18 k-points, 1 k-point for the optics, 151 empty bands): 48 s on 16 vCPUs (AMD EPYC).", "Together these used 5.7 vCPU-hours."]}}